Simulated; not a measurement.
{"formula": "MgIn4S7", "space_group": "P-3m1", "property": "Bader charges", "method": {"name": "r²SCAN+rVV10, with Bader's analysis of the density", "program": "our DFT code", "known_error": "In our tests on over 100 crystals, our DFT code's and VASP's mean charges of an element differed by 0.01 e in the median, and by about 0.3 e at most, in perchlorates, where our DFT code's match a calculation with all the electrons."}, "notes": ["Sites are numbered by element in the order of the structure's list, and are given only where an element's atoms differ by 0.05 e or more.", "A Bader charge is not an oxidation state: in a salt it's usually smaller, and in an alloy it also counts how the atoms share the space.", "Our own script averages the atoms' charges, and gives any maximum of the density on a bond between two like atoms of a non-metal or metalloid to those atoms.", "The remaining notes are on the crystal's structure and ground state.", "The gap in r²SCAN+rVV10 is typically 20 to 30% too narrow, by our tests."], "structure": {"cell": {"a": 3.783, "c": 20.984}, "sites": [["Mg", "1a", 0, 0, 0], ["In", "2d", "1/3", "2/3", 0.1555], ["In", "2d", "1/3", "2/3", 0.4152], ["S", "1b", 0, 0, 0.5], ["S", "2c", 0, 0, 0.214], ["S", "2d", "1/3", "2/3", 0.6435], ["S", "2d", "1/3", "2/3", 0.9305]], "relaxed_in": "r²SCAN+rVV10", "starting_structure": "a calculated one from the Alexandria database"}, "values": {"mean_charges_e": {"Mg": 1.7, "In": 1.42, "S": -1.05}, "charges_of_unlike_sites_e": {"S1": -1.09, "S2": -0.87, "S3": -0.86, "S4": -1.41}, "mean_basin_volumes_Å3": {"Mg": 5.9, "In": 15.4, "S": 27.5}}, "ground_state": {"method": "r²SCAN+rVV10", "program": "our DFT code", "energy_above_hull_meV_per_atom": 48, "magnetic_order": "none"}, "run_times": {"this_property": ["Our DFT code, r²SCAN+rVV10 single point with Bader charges (12 atoms, 200 k-points): 24 s on 4 vCPUs (AMD EPYC)."]}}